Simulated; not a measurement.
{"formula": "Al2VS4", "space_group": "C2/m", "property": "magnetic ordering temperature, exchange couplings and magnons", "method": {"name": "r²SCAN linear response, with a classical Monte Carlo", "program": "The DFT code and UppASD 6.0.2", "known_error": "On insulators it came within a fifth of the measured ordering temperature for 10 of 16 in our first test, but within a quarter for only 3 of 11 in a second, where it gave 0.5 to 5 times the measured one."}, "notes": ["These values belong to the calculated collinear order, which may well not be the real one, and another order would have others.", "The spins are turned slightly, with all the electrons free to relax, and the energy is mapped on E = −Σ J e·e over pairs of unit vectors, so a positive J favours parallel spins.", "The response is on a k-mesh of 100 points, with 152 empty bands and a smearing of 0.05 eV.", "The model leaves out anisotropy, which can hold a collinear order against a small gain.", "The Curie–Weiss temperature is much rougher than an ordering temperature, and can have the wrong sign where couplings compete.", "A coupling's neighbours are the number of such pairs that an atom of its first site has, on average.", "With the same couplings, quantum spins S would have mean-field and Curie–Weiss temperatures (S + 1)/S times as large as these classical ones.", "The remaining notes are on the crystal's structure and ground state.", "r²SCAN can choose the wrong magnetic order, or give one to a crystal that really has none."], "caution": "Some of these results are doubtful; see the notes after them.", "structure": {"cell": {"a": 12.781, "b": 3.494, "c": 6.019, "beta": 116.02}, "sites": [["Al", "4i", 0.2664, 0, 0.2846], ["V", "2a", 0, 0, 0], ["S", "4i", 0.1273, 0, 0.4543], ["S", "4i", 0.3604, 0, 0.0177]], "relaxed_in": "r²SCAN", "starting_structure": "a calculated one from the Alexandria database"}, "values": {"neel_temperature_K": 105, "mean_field_temperature_K": 360, "curie_weiss_temperature_K": -339, "model_keeps_the_order": false, "magnon_bandwidth_meV": null, "mean_spins_with_what_they_induce_μB": {"V": 2.86}, "chief_couplings": [{"pair": "V–V", "distance_Å": 3.49, "neighbours": 2, "spins": "opposed", "J_meV": -42.4}, {"pair": "V–V", "distance_Å": 6.02, "neighbours": 2, "spins": "parallel", "J_meV": -1.4}, {"pair": "V–V", "distance_Å": 6.62, "neighbours": 4, "spins": "half opposed", "J_meV": 1.0}, {"pair": "V–V", "distance_Å": 6.81, "neighbours": 4, "spins": "half opposed", "J_meV": 1.7}, {"pair": "V–V", "distance_Å": 6.96, "neighbours": 4, "spins": "opposed", "J_meV": -2.1}, {"pair": "V–V", "distance_Å": 8.27, "neighbours": 4, "spins": "half opposed", "J_meV": -1.3}]}, "ground_state": {"method": "r²SCAN", "program": "dft", "energy_above_hull_meV_per_atom": 20, "magnetic_order": "antiferromagnetic"}, "notes_on_the_results": {"notes": ["In this calculation it is an insulator.", "All of one atom's couplings add up to: V +93.4 meV. In such a sum each counts as positive where it favours this order. The model fades them out between 7 and 14 Å, and each sum is of the faded ones, though the chief couplings are given whole. In the model, parallel spins lie 90 meV per spin above this order, with the structure held.", "Cooled in UppASD, the model ends in a spiral or canted state, 0.34 meV per spin below this order. That gain is 0.7% of the cooled state's energy. In that state the V–V pairs at 6.81 Å that are opposed in this order have a mean cosine of +0.12, and the V–V pairs at 6.81 Å that are parallel in this order have a mean cosine of 0.00.", "In a classical Monte Carlo (UppASD) the cooled state orders at 105 K, against 360 K in mean field. That state isn't the collinear order that was calculated, but is nearly level with it and has no net moment either, so its temperatures are taken for the crystal's. In one direction its order has next to no stiffness, since its layers or chains are hardly coupled or since couplings cancel, and a lone layer or chain of such spins never quite orders. So the Monte Carlo's figure is only an estimate: the temperature at which the order spreads across the finite sample that was simulated, or across one of its layers. Whether and where the real crystal orders would depend on its anisotropy and on quantum fluctuations, which are left out.", "The remaining notes are on the crystal's structure and ground state.", "Without a U, the gap in r²SCAN of a compound with moments on an open d shell can be several times too narrow."]}, "run_times": {"this_property": ["r²SCAN single point (14 atoms, 64 k-points, spin-polarised, light settings): 12 s on 16 vCPUs (AMD EPYC).", "r²SCAN single point with exchange couplings (14 atoms, 100 k-points, spin-polarised): 8.0 min on 16 vCPUs (Intel Xeon).", "UppASD, classical Heisenberg Monte Carlo temperature scan with the model's ground state and spin waves (2 spins and 110 couplings per cell, supercells of some thousands of spins): 37 s on 16 vCPUs (AMD EPYC).", "Together these used 2.4 vCPU-hours."]}}